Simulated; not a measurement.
{"formula": "MoO3", "space_group": "Pnma", "property": "relaxed structure and ground state", "method": {"name": "PBE+U (U = 4.38 eV on Mo)", "program": "dft", "in_general": "The crystal is relaxed with density functional theory in a plane-wave PAW code, using PBE+U, with spin. That is PBE, a GGA functional, with Dudarev's U of 2.4 eV on V, 2.8 eV on Cr, 3.9 eV on Mn, 3.5 eV on Fe, 3.32 eV on Co, 6.2 eV on Ni, 4.38 eV on Mo and 6.2 eV on W. DFT starts from a learned potential's guess (PET-MAD or PET-OMat) where that lies near the starting structure, and from the starting structure too where the guess goes far. A few collinear magnetic orders are tried wherever a moment survives, and the relaxation keeps the starting symmetry unless such an order, or an order of the orbitals, lowers it. All this is at 0 K, for perfectly ordered crystals, without zero-point energy, spin–orbit coupling or long-range dispersion forces. Each U acts on the metal's d orbitals, made orthogonal to its neighbours' orbitals. The values are those that Wang et al. use (2021, Sci. Rep. 11, 15496), but we refitted V's, Cr's and Fe's to measured enthalpies, since theirs act on other orbitals and are too strong on these. With a U the d electrons can settle in several states, so the DFT code searches for the lowest within the cell. Where its orbitals have less symmetry than the crystal, the atoms are free to follow.", "caveats": ["The reference energies of O₂, F₂, Cl₂ and each metal with a U, and most values of U, were fitted to measured formation enthalpies, which may have included this crystal's."]}, "values": {"volume_Å3_per_atom": 15.17, "density_g_per_cm3": 3.94, "formation_energy_eV_per_atom": -1.902, "band_gap_eV": 2.01, "least_direct_gap_eV": 2.9, "magnetic_order": "none"}, "structure": {"cell": {"a": 16.737, "b": 3.692, "c": 3.928}, "sites": [["Mo", "4c", 0.0901, 0.25, 0.0707], ["O", "4c", 0.0769, 0.25, 0.5156], ["O", "4c", 0.1899, 0.25, 0.0297], ["O", "4c", 0.443, 0.25, 0.4983]], "relaxed_in": "PBE+U (U = 4.38 eV on Mo)", "starting_structure": "a measured one from the Crystallography Open Database", "before_relaxation": {"space_group": "Pnma", "cell": {"a": 13.86, "b": 3.697, "c": 3.962}, "sites": [["Mo", "4c", 0.1013, 0.25, 0.085], ["O", "4c", 0.0881, 0.25, 0.5211], ["O", "4c", 0.2212, 0.25, 0.0348], ["O", "4c", 0.4361, 0.25, 0.5019]]}}, "measured": ["Measured at an unlisted temperature: a = 13.860 Å, b = 3.697 Å and c = 3.962 Å (Sitepu, Powder Diffraction, 2009; COD 9014987). The relaxed volume is 19.6% larger. In the measured cell, the relaxed fractional coordinates put every atom within 0.44 Å of its measured place."], "notes_on_the_results": {"notes": ["Relaxed MoO₃: space group Pnma, 16 atoms in the primitive cell, 15.17 Å³ per atom, 3.94 g/cm³", "Neighbours: Mo has 6 O (4 at 1.68 to 1.95, 1 at 2.19 and 1 at 2.48 Å) [MoO₆ octahedron, uneven bonds, angles 73 to 106°]. O1 has 2 Mo at 1.76 and 2.19 Å (167° apart). O2 has 1 Mo at 1.68 Å. O3 has 3 Mo (2 at 1.95 and 1 at 2.48 Å, the nearest two 143° apart). The shortest Mo–Mo distance is 3.58 Å.", "The strongest bonds, judged by their lengths, form layers, and the shortest contact between those is O–O at 3.36 Å.", "DFT ends in this structure from a learned potential's guess, which lay near the starting structure.", "Formation energy: −1.902 eV per atom, from Mo's fitted energy and O₂'s fitted energy.", "Magnetism: no moments survive from a start with parallel spins.", "Occupations of the d shells' natural orbitals, out of 1 for each spin, with U = 4.38 eV on Mo: Mo, 0.43, 0.41, 0.40, 0.38, 0.35 in both spins.", "Band gap (PBE+U): 2.01 eV, indirect, from the zone-boundary point k = (0, 0.5, 0.5) to Γ. The least direct gap is 2.90 eV, at Γ. Here k is in the reciprocal axes of the conventional cell."]}, "run_times": {"this_calculation": ["PBE+U single point (16 atoms, 50 k-points, spin-polarised): 11 s on 4 vCPUs (AMD EPYC).", "PBE+U relaxation, 2 runs (16 atoms): 8 s (40 k-points, 2 steps) and 93 s (50 k-points, 26 steps) on 4 vCPUs (AMD EPYC).", "PBE+U relaxation (16 atoms, 160 k-points, 2 steps): 13 s on 16 vCPUs (Intel Xeon).", "PBE+U single point with band energies (16 atoms, 160 k-points, bands at 70 k-points): 6 s on 16 vCPUs (AMD EPYC).", "PBE+U single point with band energies, 2 runs (16 atoms, 160 k-points): 10 s (bands at 19 k-points) and 11 s (bands at 9 k-points) on 4 vCPUs (AMD EPYC).", "Together these used 14 vCPU-minutes."]}}